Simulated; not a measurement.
{"formula": "Cr2Pd9Sb", "space_group": "P4/mmm", "property": "altermagnetism and spin splitting", "method": {"name": "r²SCAN", "program": "dft", "known_error": "Its classing of a given order agreed with a second analysis for all 137 antiferromagnets in our tests, so it is as sure as the calculated order and structure."}, "notes": ["The values leave out spin–orbit coupling.", "The remaining notes are on the crystal's structure and ground state.", "r²SCAN puts the magnetic metals Cr, Fe and Co too low in energy beside many of their compounds, so one that has been made can seem unstable, most of all where that element is among its competing phases.", "r²SCAN can give a metal moments that are too large, or that the real one lacks, and can choose the wrong order."], "values": {"is_altermagnet": false, "largest_spin_moment_within_a_sphere_μB": 3.43}, "structure": {"cell": {"a": 3.957, "c": 11.693}, "sites": [["Cr", "2g", 0, 0, 0.3394], ["Pd", "1c", 0.5, 0.5, 0], ["Pd", "2e", 0, 0.5, 0.5], ["Pd", "2h", 0.5, 0.5, 0.3357], ["Pd", "4i", 0, 0.5, 0.1719], ["Sb", "1a", 0, 0, 0]], "relaxed_in": "r²SCAN", "starting_structure": "a calculated one from the Alexandria database"}, "ground_state": {"method": "r²SCAN", "program": "dft", "energy_above_hull_meV_per_atom": 19, "magnetic_order": "antiferromagnetic"}, "notes_on_the_results": {"notes": ["In the calculated order, spins are opposed in all of the Cr–Cr pairs at 3.76 Å and in all at 3.96 Å. The real crystal's pattern can be another.", "It isn't an altermagnet, since a translation takes one spin's atoms to the other's, which makes the two spins' bands the same at every k-point. None of the orders that were searched is one."]}}